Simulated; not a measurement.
{"material": "amorphous Zr₃₆Ir₂₆Cu₂₁Ta₁₇", "nominal_atomic_percent": {"Cu": 21.0, "Ir": 26.0, "Ta": 17.0, "Zr": 36.0}, "how_its_cells_were_made": "The learned potential PET-MAD-S 1.6 cooled 6 melts of about 100 atoms (starting temperature 2500 to 2800 K) at 20 to 22 K/ps, with its pressure corrected to DFT's, to 45% of their starting temperature, and then to 300 K in a few ps. VASP, in r²SCAN at one k-point, without spin, then relaxed each glass's atoms and volume at 0 K. So fast a quench leaves more disorder than a real glass has, and the composition may really crystallise or unmix.", "cell": "Number 2 of 6. One cell's values scatter about the glass's.", "atoms_in_the_cell": {"Cu": 21, "Ir": 26, "Ta": 17, "Zr": 36}, "structure": {"method": "A learned potential's quench, relaxed in r²SCAN by VASP.", "cubic_cell_side_angstrom": 12.104, "positions_angstrom": {"Cu": [[1.43, 5.99, 1.07], [7.89, 4.13, 8.51], [0.94, 11.37, 8.05], [2.65, 0.44, 6.3], [2.58, 0.01, 9.73], [0.1, 4.5, 8.6], [0.56, 8.88, 12.05], [0.34, 0.9, 3.81], [2.81, 4.03, 4.36], [8.88, 9.34, 8.41], [9.28, 6.25, 3.86], [0.16, 0.7, 6.32], [3.63, 2.23, 10.2], [10.18, 4.26, 10.1], [11.37, 4.26, 0.54], [9.34, 8.65, 3.28], [11.56, 1.96, 9.24], [7.52, 0.46, 11.41], [6.58, 4.28, 6.39], [4.35, 9.17, 10.14], [3.47, 10.92, 2.31]], "Ir": [[9.47, 6.33, 11.75], [8.86, 5.56, 6.39], [10.22, 1.76, 5.2], [5.37, 4.31, 4.22], [2.68, 10.49, 11.91], [4.86, 8.51, 3.29], [5.51, 6.48, 0.71], [6.13, 9.06, 8.37], [11.77, 8.47, 4.46], [7.75, 10.89, 5.99], [2.4, 5.08, 9.65], [5.51, 2.09, 0.09], [9.4, 11.13, 10.5], [3.95, 3.03, 2.23], [4.7, 1.03, 8.09], [5.21, 6.54, 10.12], [4.53, 5.9, 6.14], [11.32, 9.66, 2.0], [11.25, 9.22, 9.65], [3.7, 10.4, 4.78], [5.93, 1.8, 3.94], [0.11, 1.54, 0.63], [7.2, 10.24, 0.49], [11.01, 4.33, 3.61], [1.27, 6.07, 3.8], [8.81, 1.71, 9.05]], "Ta": [[4.1, 2.75, 6.13], [9.02, 4.57, 1.59], [0.93, 11.43, 1.7], [0.59, 3.09, 5.25], [8.03, 0.46, 4.02], [5.41, 12.09, 5.65], [1.03, 7.02, 8.42], [7.79, 2.08, 1.47], [6.28, 4.32, 1.84], [6.34, 2.16, 9.77], [1.7, 9.42, 9.7], [2.18, 4.97, 6.8], [5.72, 0.2, 1.93], [10.0, 8.97, 11.86], [7.09, 9.98, 3.09], [3.79, 7.39, 8.17], [1.03, 3.27, 10.93]], "Zr": [[9.97, 6.72, 8.67], [12.04, 11.72, 10.84], [7.86, 7.44, 1.46], [6.65, 6.56, 4.24], [7.23, 4.87, 11.06], [1.88, 8.56, 2.38], [7.31, 8.32, 10.63], [6.79, 6.58, 7.79], [10.3, 10.98, 4.49], [10.15, 11.81, 7.85], [1.92, 2.21, 8.15], [9.33, 11.51, 1.37], [1.28, 3.59, 2.2], [3.88, 4.36, 11.91], [11.98, 6.36, 10.96], [10.42, 1.97, 2.56], [2.87, 1.19, 0.42], [11.24, 6.81, 2.13], [8.86, 8.27, 5.89], [3.0, 1.14, 3.74], [1.16, 10.71, 4.81], [2.38, 7.8, 5.56], [2.84, 7.27, 11.32], [4.73, 4.32, 8.52], [10.25, 3.36, 7.31], [8.31, 3.64, 4.31], [5.0, 11.66, 10.88], [5.68, 8.88, 5.84], [7.46, 1.83, 6.81], [4.9, 9.11, 0.78], [11.5, 6.08, 5.81], [9.89, 1.98, 11.5], [3.7, 10.49, 7.68], [11.63, 9.08, 7.03], [3.75, 6.02, 2.77], [7.08, 11.47, 8.65]]}}, "density": {"method": "The volume that VASP's r²SCAN gave after the learned potential's quench.", "known_error": "Against 31 measured amorphous metals it was 3% high on average, and its root-mean-square error in a change was 9%.", "g_per_cm3": 11.9}, "resistivity": {"method": "Calculated by the Kubo–Greenwood formula, in r²SCAN without spin, by our plane-wave PAW DFT code, at 500 eV on a shifted 3×3×3 mesh. The formula's delta function is broadened to a half-width of 0.1 eV at 1/e of its height. The conductivity is averaged over the axes. The structure is VASP's relaxed one, with no thermal motion, so the temperature enters only by the Fermi function. Spin–orbit coupling, localisation beyond the cell, and a real sample's impurities, voids and surfaces are left out.", "known_error": "It narrowly missed our bar on 93 measured amorphous metals with under 40% of Mn, Fe and Co. It was about 10% low on average, and the root-mean-square error of the logarithm was 26% (32% among films), against 53% for one constant. By a split made afterwards, the 71 that are based on transition metals give 21% against 28%, with 83% of clearly different pairs in the right order, where our bar is 85%. All ten that measure over 300 µΩ cm came out at 0.4 to 0.7 of that. Only one of the 93 held nitrogen, and none was a boride or phosphide of an early transition metal.", "cautions": ["Some of these results are doubtful; see the notes after them."], "at_300_k_microohm_cm": 162.0, "at_other_broadenings_microohm_cm": {"0.05 eV": 162.0, "0.2 eV": 168.0, "0.4 eV": 166.0}, "notes_on_the_results": {"cautions": ["In this cell, the program found no broadening at which the conductivity is level at 300 K.", "Among the checked alloys that were calculated at 100 to 200 µΩ cm, one constant did as well as this method (22%), so a small difference from another such alloy may not be real."]}}, "density_of_states": {"method": "Our sums over the same levels, in r²SCAN without spin, by our plane-wave PAW DFT code, each broadened by exp(−x²/s²) with s = 0.15 eV, and counting both spins.", "known_error": "It wasn't checked against measurements. A measured Sommerfeld coefficient is larger than the bare one, by the electrons' coupling to vibrations and spins.", "at_the_fermi_level_per_ev_and_atom": 0.76}, "run_times": ["r²SCAN ground state and Kubo–Greenwood sums in our DFT code (100 atoms): 390 s on 16 vCPUs (AMD EPYC)."]}